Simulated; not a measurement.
{"formula": "Y3Ir3Ga", "space_group": "Cmcm", "property": "optical response and colour of a metal", "method": {"name": "r²SCAN", "program": "dft", "known_error": "In our tests on 21 metals, its reflectance near 633 nm missed the measured one by 4 percentage points in the median, but by 19 to 28 in copper, TiN and AuAl₂, and in an earlier test by 38 in VN."}, "notes": ["The spectrum is that of independent particles, without local fields or spin–orbit coupling. The free electrons' damping isn't calculated, but taken as 0.1 eV. The transitions between bands are smeared by 0.1 eV, and their lifetimes, which would smooth peaks and dips, are left out.", "A reflectance is a flat surface's at normal incidence, and the colour is that of its mirror reflection in daylight. They and ε are means over polarisations. The film is free-standing and has that mean ε, and the sunlight is AM1.5G. The sphere is far smaller than the wavelength, and a value for a range is a mean over photon energy.", "The lowest plasmon is taken as the first energy at which ε₁ rises through zero with an ε₂ under 2, or under 5 if that zero is sharp. The strongest peak of energy loss can lie far higher. Over 8 eV ε₁ often grazes zero, so the plasmon can be many eV wide, and another zero could have counted. Its energy hasn't been tested against measurement."], "values": {"unscreened_plasma_energy_of_free_electrons_eV": 2.84, "least_unscreened_plasma_energy_over_polarisations_eV": 1.93, "polarisation_of_plasmon_and_onset": "along a", "lowest_plasmon_eV": 12.63, "interband_onset_eV": null, "reflectance_percent": {"450 nm": 44, "550 nm": 49, "633 nm": 56, "650 nm": 57}, "permittivity_at_633_nm": {"ε1": -3.1, "ε2": 17}, "interband_ε2": {"0.5 eV": 62, "0.75 eV": 47, "1 eV": 34, "1.25 eV": 29, "1.5 eV": 26, "2 eV": 16, "3 eV": 13, "5 eV": 8.0}, "plasmonic_quality_−ε1/ε2_at_633_nm": 0.18, "colour_CIELAB": {"L*": 76, "a*": 3, "b*": 6, "C*": 7}, "sunlight_absorbed_by_an_opaque_piece_percent": 43, "daylight_through_a_10_nm_film_percent": 30, "width_of_hyperbolic_range_eV": 0.0, "absorption_of_a_small_sphere_in_water_um2_per_um3": {"400 to 700 nm": 17, "700 to 1350 nm": 4.8}, "mean_interband_ε2_from_800_to_2500_nm": 38}, "structure": {"cell": {"a": 4.114, "b": 10.236, "c": 13.711}, "sites": [["Y", "4c", 0, 0.0146, 0.25], ["Y", "8f", 0, 0.2956, 0.1059], ["Ir", "4c", 0, 0.7304, 0.25], ["Ir", "8f", 0, 0.4139, 0.5884], ["Ga", "4a", 0, 0, 0]], "relaxed_in": "r²SCAN", "starting_structure": "a calculated one from the Alexandria database"}, "ground_state": {"method": "r²SCAN", "program": "dft", "energy_above_hull_meV_per_atom": 8, "magnetic_order": "none"}, "notes_on_the_results": {"notes": ["The free electrons' plasma energy is 2.84 eV (3.9 along a, 1.9 along b and 2.3 along c). The plasmon is given for light polarised along a, where the crystal conducts best. That polarisation's ε₁ first rises through zero at 2.55 eV, but with an ε₂ of 9.6 that is too damped to count as a plasmon. The lowest zero that is sharp, or has little loss, is the plasmon at 12.63 eV.", "For light polarised along a, the ε₂ of the transitions between bands is already over 1 at 0.3 eV, the lowest energy that is looked at, so no onset is given. A clear window, in which it stays under 1 just above the plasmon, is looked for only where the plasmon lies under 5 eV.", "At 633 nm, by axis, ε is −7.1 + 14i along a, −0.05 + 15i along b and −2.2 + 23i along c. Depending on the polarisation, it reflects 60% along a, 49% along b and 58% along c, a contrast of 11 points.", "The absorption of a small sphere of it in water has no strong, clear peak between 0.5 and 5 eV, but rises to 58 μm² per μm³ by 5 eV. The sphere's plasmon needs ε₁ near −3.5 and a small ε₂.", "From 0.3 eV, the lowest energy that is looked at, to 1.80 eV, ε₁ is negative for one polarisation and positive for another, and that is the widest of several such stretches. But to count as hyperbolic it has to be larger in size than ε₂ in both, and no such range is 0.05 eV wide. Within that stretch it comes nearest at 1.40 eV, where ε is −14 + 25i along a, 10 + 24i along b and 2.5 + 32i along c."]}, "run_times": {"this_property": ["r²SCAN single point with independent-particle optics (14 atoms, 288 k-points, 144-point k-mesh for the optics, 243 bands, k·p interpolation between the k-points): 73 s on 16 vCPUs (AMD EPYC)."]}}